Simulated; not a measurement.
{"formula": "PbPaF6", "space_group": "Fm-3m", "property": "orbital make-up of the electronic states", "method": {"name": "r²SCAN, with Löwdin's projections of the states", "program": "our DFT code", "known_error": "In our tests on 61 crystals, our DFT code and VASP agreed within 0.05 eV on a centre and 1 point on a share nine times in ten, but another choice of orbitals often changes a share by 10 to 60% of itself, and typically moves a centre by 0.1 eV, or by 0.3 for an early metal's d and 0.7 for a metal's p."}, "notes": ["Our DFT code projects the states on free atoms' orbitals, made orthogonal by Löwdin's method, and our own script averages over energy, so counts and shares are approximate.", "A shell's centre is the mean energy of the middle 80% of its filled states, over all its element's atoms, and its marks are the means around their 10% and 90% points. Its count includes its share of the bonds, so a formally empty shell has one too.", "What a shell has below the lowest energy that is counted, as in the 2s bands of N, O and F, is left out, so its count can be short.", "Energies are from the valence-band top, and states are counted down to −12 eV, or −17 for Pb 6s. A shell may have gaps between its marks, so its centre is a mean and needn't be a level. Weight in a distant band can pull a mark far out, and the centre too.", "In reality the 5f states of Pa are much changed by spin–orbit coupling and by correlation, which are left out, so their figures are only a rough guide.", "The shares of the highest filled and the lowest empty state are means over any states that are degenerate with them. Those within 0.3 eV can differ, since a flatter band nearby can outweigh that state.", "The rest of the states lies in shells that aren't named, such as most elements' outer s, or in no orbital, as between the atoms. Most metals' empty p shells aren't projected on, so their neighbours' counts and shares take in part of that weight.", "The d shell of Pa is wide enough to take in part of the neighbours' states, so its weight in the filled states can be too high.", "These states are calculated without spin–orbit coupling, which would split Pb 6p.", "The remaining notes are on the crystal's structure and ground state.", "Few compounds of Pa have been made, so a missing competing phase is likelier than usual.", "A partly filled 5f shell has several states in r²SCAN, and a calculation can end in one that is up to 0.1 eV per atom above the lowest, with another gap and another ranking of the magnetic orders.", "r²SCAN puts the filled 5f levels of protactinium too high and the empty ones too low, so the real gap may be much wider than r²SCAN's, as it was by 1.5 to 2 eV in our tests of three dioxides.", "With spin–orbit coupling a gap in r²SCAN is usually too narrow, so it needn't be nearer the real one than the gap without.", "r²SCAN can choose the wrong magnetic order, or give one to a crystal that really has none."], "caution": "The crystal's structure or ground state is in some doubt; see the notes after the results.", "values": {"filled_shells": {"Pb 6s": {"electrons_per_atom": 1.9, "centre_eV": -8.03, "lower_mark_eV": -10.2, "upper_mark_eV": -4.2}, "Pb 6p": {"electrons_per_atom": 0.6, "centre_eV": -7.39, "lower_mark_eV": -8.1, "upper_mark_eV": -6.3}, "Pa 6d": {"electrons_per_atom": 1.1, "centre_eV": -7.11, "lower_mark_eV": -8.0, "upper_mark_eV": -6.5}, "Pa 5f": {"electrons_per_atom": 1.7, "centre_eV": -2.5, "lower_mark_eV": -6.8, "upper_mark_eV": 0.0}, "F 2p": {"electrons_per_atom": 5.5, "centre_eV": -6.52, "lower_mark_eV": -7.7, "upper_mark_eV": -5.8}}, "shares_within_0.3_eV_of_the_valence_band_top_percent": {"Pa 5f": 100}, "shares_within_0.3_eV_of_the_conduction_band_bottom_percent": {"Pa 5f": 81, "Pb 6p": 11, "F 2p": 3, "the rest": 4}, "shares_of_the_highest_filled_state_percent": {"Pa 5f": 100}, "shares_of_the_lowest_empty_state_percent": {"Pa 5f": 74, "Pb 6p": 20, "F 2p": 1, "the rest": 5}, "other_spins_edge_below_the_valence_band_top_eV": 3.95, "other_spins_edge_above_the_conduction_band_bottom_eV": 0.31, "top_and_bottom_have_opposite_spins": false}, "structure": {"cell": {"a": 9.316}, "sites": [["Pb", "4a", 0, 0, 0], ["Pa", "4b", 0.5, 0.5, 0.5], ["F", "24e", 0.2636, 0, 0]], "relaxed_in": "r²SCAN", "starting_structure": "a calculated one from the Open Quantum Materials Database"}, "ground_state": {"method": "r²SCAN", "program": "our DFT code", "energy_above_hull_meV_per_atom": 72, "magnetic_order": "ferromagnetic", "kind_of_order_is_decided_in_this_method": false}, "notes_on_the_results": {"notes": ["The remaining notes are on the crystal's structure and ground state.", "The ground state's moments on protactinium are the spins alone, without the orbital moments that spin–orbit coupling brings. The real moments on protactinium, and their order, may be quite different, or they may vanish.", "The magnetic order is undecided, since the lowest states are too close to rank with confidence.", "The gap depends on the order: in r²SCAN and on the same k-points, another state, with opposed spins and no net moment, has a gap that is 0.13 eV wider."]}, "run_times": {"this_property": ["Our DFT code, r²SCAN single point with density of states (8 atoms, 5×5×5 k-mesh, 11×11×11 k-mesh for the density of states, spin-polarised): 12 s on 16 vCPUs (Intel Xeon)."]}}